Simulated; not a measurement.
{"title": "A matched pair for the selective deposition of Mo: Mo(C₆H₆)₂, with SiMe₃(NMe₂) as the inhibitor, on TiN(100) and on Al₂O₃", "precursor": "Mo(C₆H₆)₂ [bis(benzene)molybdenum]", "inhibitor": "SiMe₃(NMe₂) [(dimethylamino)trimethylsilane]", "co-reactant": "H₂ [hydrogen]", "series": ["Selective deposition: each precursor, after SiMe₃(NMe₂) [(dimethylamino)trimethylsilane], on two surfaces. The first is bare TiN(100), and the second is amorphous Al₂O₃ with 7.2 OH per nm²", "Selective deposition: Mo(C₆H₆)₂ [bis(benzene)molybdenum], after each inhibitor, on two surfaces. The first is bare TiN(100), and the second is amorphous Al₂O₃ with 7.2 OH per nm²"], "method": "Plane-wave PAW DFT, on periodic slabs. Learned potentials quenched any glass and proposed the poses and paths, and r²SCAN+rVV10 refined the lowest, so it gives the structures, bond lengths and charges. The other functionals' energies are single points on those structures, with hybrids only where the slab has a gap. A lower pose or path may exist, and only a few sorts of first reaction were searched. On a layer those were up to three sorts at what is left of the surface, and one attack on the inhibitor.", "known_errors": "Such calculations failed our test of whether they predict a measured selectivity. A kinetic rule, which we fixed beforehand, turned their energies into a call of growth on one surface, on the other, or with no selectivity. It was right for 22 of 50 published cases (44%), where always saying “no selectivity” is right for 25. Of the 25 selective cases it got 6 and had 3 backwards, and it called 9 of the other 25 selective. Where all the functionals agreed it was right for 19 of 38. On 24 further cases it got 11, as does that same guess. This tests the slabs, the energies and that rule together, and says nothing of any one energy's accuracy. The simpler comparisons of rates that are given here weren't tested themselves, and neither they nor the methods' agreement should be read as a forecast of whether or where a film grows. Each surface is one small, ideal patch, which is taken to stay as it is. A rate is that of the most reactive site that was found, however scarce, so a face with few such sites can seem as reactive as one with many. Steps, grain boundaries, dirt, later reactions, the precursor's decomposition in the gas and the growth of nuclei are left out, so a ratio of first steps' rates isn't a film's selectivity. This method's transition states missed our check against measurements: r²SCAN+rVV10 put 18 of 19, mostly of small molecules on silicon and metals, lower against the gas than experiments do, and was off by 0.38 eV on average (76% of their mean size, or 3.7 decades in a rate at 250 °C), and rev-vdW-DF2 by 0.30 eV (59%). A second check judged r²SCAN+rVV10's mean errors by pass marks that we fixed beforehand. Its measurements are mostly of small molecules, and its desorptions mostly of weakly bound ones, near 200 K. The 55 free-energy barriers to desorption from metals were 22% off, mostly too high, which passes, but is no better than guessing one value for all (rev-vdW-DF2 was 30% off, mostly too low, and misses). Without Au and Ag r²SCAN+rVV10's error is 32%, which would miss. The 31 on bare oxides and graphite were 18% off, which passes (rev-vdW-DF2 was 29% off, and misses). The 20 prefactors of desorption were 1.5 decades off, mostly too high, which only just passes, but is no better than guessing one value for all. The 16 free-energy barriers to a first reaction on metals were 26% off, mostly too low, which misses (rev-vdW-DF2 was 26% off, mostly too low, and misses). The 14 free-energy barriers to a layer's decomposition on metals were 51% off, mostly too high, which misses, and is no better than guessing one value for all (rev-vdW-DF2 was 50% off, and misses). The worst was four times too high, in a perfect layer that left its fragments no free site, and 3 more layers gave no value. The 10 chances that a precursor reacts at a collision were 4.2 decades off, too high in 8, which misses, and is no better than guessing one value for all (rev-vdW-DF2 was 4.0 decades off, too high in 8, and misses). About half of those references are our estimates from the dose that saturates a face, whereas the calculation is for its best site. The 12 chances that H₂ or CH₄ reacts at a collision with a metal were 1.6 decades off, too high in 12, which passes (rev-vdW-DF2 was 1.0 decades off, too high in 10, and passes). The 43 full layers' densities were 27% off, which misses. On metals the outcome was right for 42 of 43 molecules that react on heating, and 18 of 27 that leave whole, which misses. Another 5 of its slowest cases hadn't ended. No rate was checked for a precursor of Mo, Ru or Hf, on a native oxide, or for any precursor on a layer. The Al₂O₃ slab isn't in its lowest form. The values here count from the slab as it was prepared, unless they say otherwise.", "definitions": "Energies are electronic ones, in eV, with no zero-point term. A binding energy, a top and a reaction energy count from the surface and the molecule apart, and are negative where they lie lower. A reaction's top is its highest saddle, or what stands in for one, and its products may lie higher still. Its barrier is that top above the whole molecule's bound state, as it's given. No barrier was searched between that state and the gas or a path's start, so the desorption barrier is taken as the binding's size. A reaction's values are those of the site where its path was followed, and its product may lie lower at another. A table of the fastest reaction's rates takes each method's own fastest at each temperature. But on a layer each reaction's way in from the gas was followed too, and gives the top where it's the harder step. A layer's loss counts from the intact layer, with any co-reactant apart. It's that of one of the better-held molecules, so a weaker one may go sooner, and the last ones later. A method that has no value for it is given r²SCAN+rVV10's in the fates. Those and the uptakes are a freshly dosed layer's, before any co-reactant. A star marks what is bound to the surface, and ·H a molecule or ligand that has taken up a hydrogen.", "rates": {"about": "Rates are by transition-state theory, from each named method's energies on r²SCAN+rVV10's structures, with a value for each temperature. The spread is the range of the methods' logarithms. rev-vdW-DF2 and optB88-vdW are close kin, so their agreement shows little. Gases are ideal, with their translation, rigid rotation, symmetry number and spin. Calculated vibrations are r²SCAN+rVV10's harmonic ones, of the whole molecule and of the surface's light atoms that it engages. A small imaginary one counts as real, and any under 50 cm⁻¹ is raised to that. Estimated vibrations come from a rule of ours, which turns a gas's rigid motions into soft vibrations and is fitted to calculated ones, so their prefactors are only typical ones. On 919 calculated states, most of them outside that fit, it misses the free energy's thermal part by 12% on average (about 13-fold in a rate at 280 °C), and by far more with bulky ligands, so it's shifted to match a like calculated state where there is one. For a bulky precursor that is bonded or reacting on an insulator's layer, that shift instead comes from fits of ours to how tightly its structure is held, made on about 4,000 calculated states. With each face left out in turn, they miss those states' thermal part by 5% on average (about threefold in a rate at 250 °C). They're less sure in the most crowded states, and at a top that is no saddle. Every site is taken to cover 0.2 nm², to match the calculated one, to ignore its neighbours and to trap each molecule that strikes it while it's empty. Desorption follows from that by detailed balance. “At once” marks a constant over kT/h, about 10¹³ s⁻¹, where this theory fails and no spread is given. A reaction's rate is how fast an unreacted site is converted for good, if that were its only reaction. A product can fall back until its by-product leaves, or until a further step uses it up, which is assumed to take a second. Only the time that a site spends unreacted is counted, so a rate can exceed that step's. A layer's group that leaves as a molecule counts as lost only once it's in the gas. An H atom that splits off an arriving molecule on a metal is assumed not to return. The rate includes the wait for a molecule, so it can't exceed the collisions, and methods that all reach that limit may still differ on the barrier. Tunnelling, other conformers and a weakly bound molecule's free gliding are left out, so the spread isn't the whole error. These are single steps on an ideal face, and not rates of growth.", "celsius": [150, 250, 350], "pressures_Pa": {"precursor": 10, "inhibitor": 100, "co-reactant": 100}}, "surfaces": {"TiN(100)": {"is": "bare TiN(100)", "work_function_eV": {"r²SCAN+rVV10": 2.79}}, "Al₂O₃": {"is": "amorphous Al₂O₃ with 7.2 OH per nm²", "note": "This is one patch of 1.1 nm² of one glass, whose sites differ from each other and from other patches'.", "slab's_band_edges_from_the_vacuum_eV": {"r²SCAN+rVV10": {"highest_filled": -6.72, "lowest_empty": -2.14}, "HSE06-D3(BJ)": {"highest_filled": -7.6, "lowest_empty": -1.92}}}}, "precursor_on_the_clean_surfaces": {"TiN(100)": {"cell": "1.16 nm², 104 atoms before the gas, 3×3 k-points and 510 eV", "whole_molecule": {"held_by": "no bond or hydrogen bond, going by distances", "shortest_distances_Å": {"its C to the face's Ti": 3.1}, "bader_charge_of_the_bound_molecule_e": -0.06, "binding_energy_eV": {"rev-vdW-DF2": -0.72, "optB88-vdW": -0.88}, "vibrations": "calculated", "desorption": {"log10_prefactor_per_second_at_250_C": 16.1, "log10_rate_constant_per_second": {"r²SCAN+rVV10": [6.4, 8.3, 9.5], "rev-vdW-DF2": [8.7, 10.1, 11.0], "optB88-vdW": [8.5, 9.7]}}}, "fastest_reaction_by_r²SCAN+rVV10_at_250_C": {"equation": "Mo(C₆H₆)₂ → C₁₂H₁₁Mo* + H*, by C–H scission, on the face's metal atoms", "doubts": ["Some of these results are doubtful; see the notes after them."], "sort": "scission of one of its C–H bonds on the face's metal atoms", "lengths_at_its_top_Å": {"C–H, parting": 1.66}, "bader_charge_of_the_gas's_atoms_at_its_end_e": -0.66, "reaction_energy_eV": {"r²SCAN+rVV10": -2.59, "rev-vdW-DF2": -2.24, "optB88-vdW": -2.53, "spread": "0.35 eV (14%)"}, "vibrations": "calculated", "log10_prefactor_per_second_at_250_C": 12.4, "notes_on_the_results": {"doubts": ["Its reaction energy is that of a lower form of the product, to which no way was calculated."]}}, "other_reactions": [{"equation": "Mo(C₆H₆)₂ → C₁₂H₁₁Mo* + H*, by C–H scission, with the H going to the face's N", "r²SCAN+rVV10": {"reaction_energy_eV": -0.06}, "notes_on_the_results": {"doubts": ["At 250 °C its product mostly falls back."]}}]}, "Al₂O₃": {"cell": "1.11 nm², 111 atoms before the gas, 1×1 k-points and 540 eV", "whole_molecule": {"held_by": "no bond or hydrogen bond, going by distances", "shortest_distances_Å": {"its Mo to the face's H": 2.88}, "bader_charge_of_the_bound_molecule_e": 0.03, "binding_energy_eV": {"r²SCAN+rVV10": -0.92, "rev-vdW-DF2": -0.8, "optB88-vdW": -1.04, "HSE06-D3(BJ)": -1.03, "ωB97M-V": -1.0, "spread": "0.24 eV (26%)"}, "vibrations": "calculated", "desorption": {"log10_prefactor_per_second_at_250_C": 16.5, "log10_rate_constant_per_second": {"r²SCAN+rVV10": [7.0, 8.8, 10.0], "rev-vdW-DF2": [8.4, 9.9, 11.0], "optB88-vdW": [5.5, 7.6, 9.0], "HSE06-D3(BJ)": [5.6, 7.7, 9.1], "ωB97M-V": [6.0, 8.0, 9.4], "spread": [2.9, 2.3, 2.0]}}}, "fastest_reaction_by_r²SCAN+rVV10_at_250_C": {"equation": "Mo(C₆H₆)₂ → Mo(C₆H₆)* + C₆H₆", "doubts": ["Some of these results are doubtful; see the notes after them."], "sort": "loss of its C₆H₆ to the gas", "lengths_at_its_top_Å": {"Mo–C, parting": 4.2, "Mo–O, forming": 2.78}, "vibrations": "calculated", "log10_prefactor_per_second_at_250_C": 13.5, "notes_on_the_results": {"doubts": ["Its saddle is that of one stage of the reaction, and wasn't joined to the reactants and the product, so a higher one may lie on the way."]}}}}, "inhibitor_on_the_clean_surfaces": {"TiN(100)": {"cell": "1.16 nm², 104 atoms before the gas, 3×3 k-points and 510 eV", "whole_molecule": {"held_by": "1 bond between its N and the face's Ti", "shortest_distances_Å": {"its N to the face's Ti": 2.53}, "its_most_stretched_bond": "Si–N, by 3%", "bader_charge_of_the_bound_molecule_e": -0.07, "binding_energy_eV": {"r²SCAN+rVV10": -1.21, "rev-vdW-DF2": -0.98, "optB88-vdW": -1.16, "spread": "0.23 eV (19%)"}, "vibrations": "calculated", "desorption": {"log10_prefactor_per_second_at_250_C": 19.3, "log10_rate_constant_per_second": {"r²SCAN+rVV10": [6.1, 8.7, 10.4], "rev-vdW-DF2": [8.9, 10.9, 12.2], "optB88-vdW": [6.8, 9.2, 10.8], "spread": [2.8, 2.2, 1.8]}}}, "fastest_reaction_by_r²SCAN+rVV10_at_250_C": {"equation": "SiMe₃(NMe₂) → C₅H₁₄NSi* + H*, by C–H scission, on the face's metal atoms", "doubts": ["Some of these results are doubtful; see the notes after them."], "sort": "scission of one of its C–H bonds on the face's metal atoms", "lengths_at_its_top_Å": {"C–H, parting": 1.67}, "bader_charge_of_the_gas's_atoms_at_its_end_e": -1.1, "vibrations": "calculated", "log10_prefactor_per_second_at_250_C": 12.3, "notes_on_the_results": {"doubts": ["By r²SCAN+rVV10 at 250 °C its H could return within a second, so its rate holds only if that H is carried off."]}}, "other_reactions": [{"equation": "SiMe₃(NMe₂) → C₅H₁₄NSi* + H*, by C–H scission, with the H going to the face's N", "notes_on_the_results": {"doubts": ["At 250 °C its product mostly falls back."]}}, {"equation": "SiMe₃(NMe₂) → SiMe₃* + NMe₂*", "notes_on_the_results": {"doubts": ["At 250 °C its product mostly falls back."]}}]}, "Al₂O₃": {"cell": "1.11 nm², 111 atoms before the gas, 1×1 k-points and 540 eV", "whole_molecule": {"held_by": "1 bond between its N and the face's Al", "shortest_distances_Å": {"its N to the face's Al": 2.11}, "its_most_stretched_bond": "Si–N, by 6%", "bader_charge_of_the_bound_molecule_e": 0.01, "binding_energy_eV": {"r²SCAN+rVV10": -1.18, "rev-vdW-DF2": -1.04, "optB88-vdW": -1.27, "HSE06-D3(BJ)": -1.15, "ωB97M-V": -1.3, "spread": "0.26 eV (22%)"}, "vibrations": "calculated", "desorption": {"log10_prefactor_per_second_at_250_C": 20.1, "log10_rate_constant_per_second": {"r²SCAN+rVV10": [7.9, 10.2, 11.8], "rev-vdW-DF2": [9.6, 11.6, 12.9], "optB88-vdW": [6.8, 9.4, 11.1], "HSE06-D3(BJ)": [10.5, 12.0], "ωB97M-V": [6.4, 9.1, 10.8]}}}, "fastest_reaction_by_r²SCAN+rVV10_at_250_C": {"equation": "O–H* + SiMe₃(NMe₂) → O–SiMe₃* + HNMe₂", "doubts": ["Some of these results are doubtful; see the notes after them."], "sort": "exchange of its NMe₂ with the face's O–H", "lengths_at_its_top_Å": {"O–H, parting": 1.99, "H–N, forming": 1.04, "Si–O, forming": 2.71}, "reaction_energy_with_the_by_product_in_the_gas_eV": {"r²SCAN+rVV10": -1.04, "rev-vdW-DF2": -0.95, "optB88-vdW": -1.1, "HSE06-D3(BJ)": -1.12, "ωB97M-V": -1.07, "spread": "0.17 eV (16%)"}, "desorption_barrier_of_the_by_product_eV": {"r²SCAN+rVV10": 0.86, "rev-vdW-DF2": 0.82, "optB88-vdW": 0.94, "HSE06-D3(BJ)": 0.86, "ωB97M-V": 0.81, "spread": "0.13 eV (15%)"}, "vibrations": "calculated", "log10_prefactor_per_second_at_250_C": 13.1, "notes_on_the_results": {"doubts": ["Its saddle is very loose, or another motion's."]}}, "other_reactions": [{"equation": "SiMe₃(NMe₂) → SiMe₃* + NMe₂*", "notes_on_the_results": {"doubts": ["At 250 °C its product mostly falls back."]}}]}}, "inhibitor_layers": {"TiN(100)": {"form": "a layer of SiC₅H₁₄N from SiMe₃(NMe₂), held by C–Ti and N–Ti bonds (SiMe₃(NMe₂) → SiC₅H₁₄N* + ½ H₂)", "doubts": ["Some of these results are doubtful; see the notes after them."], "molecules_in_the_cell": 4, "molecules_per_nm2": 2.2, "height_Å": 5.5, "bonds_to_the_face": {"C–Ti": {"for_each_molecule": 1.0, "mean_Å": 2.22}, "N–Ti": {"for_each_molecule": 1.0, "mean_Å": 2.41}}, "share_of_the_face_hidden_from_above": 0.92, "widest_opening_from_above_Å": 1.5, "widest_opening_with_one_missing_Å": 5.3, "energy_of_adding_the_first_eV": {"r²SCAN+rVV10": -0.99, "rev-vdW-DF2": -0.67, "optB88-vdW": -0.88, "spread": "0.32 eV (32%)"}, "notes_on_the_results": {"doubts": ["By r²SCAN+rVV10 this form wouldn't be taken up in 100 s at 100 Pa and then stay for a second, between 100 and 300 °C, so the layer may not form.", "The program warned of the cell with 1 molecule (density in vacuum).", "The program warned of the cell with 2 molecules (density in vacuum).", "The program warned of the cell with 3 molecules (density in vacuum).", "The program warned of the cell with 4 molecules (density in vacuum).", "The program warned of the cell with 5 molecules (density in vacuum).", "The program warned of the layer with a hole (density in vacuum)."]}}, "Al₂O₃": {"form": "a layer of SiC₃H₉ from SiMe₃(NMe₂), held by Si–O bonds, in place of some of the face's H (SiMe₃(NMe₂) + H* → SiC₃H₉* + C₂H₇N)", "molecules_in_the_cell": 3, "molecules_per_nm2": 2.7, "height_Å": 3.8, "bonds_to_the_face": {"Si–O": {"for_each_molecule": 1.0, "mean_Å": 1.63}}, "share_of_the_face_hidden_from_above": 0.8, "widest_opening_from_above_Å": 3.7, "widest_opening_with_one_missing_Å": 4.5, "face's_protons_left_in_the_cell": {"O–H": 5}, "energy_of_adding_the_first_eV": {"r²SCAN+rVV10": -1.11, "rev-vdW-DF2": -0.98, "optB88-vdW": -1.13, "HSE06-D3(BJ)": -1.21, "ωB97M-V": -1.12, "spread": "0.23 eV (21%)"}, "loss_by_heat": {"equation": "C₃H₉OSi* + H* → C₃H₁₀OSi", "note": "In r²SCAN+rVV10 its top is crossed far faster than this, and the rate is set by the escape of what leaves.", "reaction_energy_with_the_by_product_adsorbed_eV": {"r²SCAN+rVV10": 0.43, "rev-vdW-DF2": 0.39, "optB88-vdW": 0.38, "HSE06-D3(BJ)": 0.45, "ωB97M-V": 0.38, "spread": "0.07 eV (16%)"}, "reaction_energy_with_the_by_product_in_the_gas_eV": {"r²SCAN+rVV10": 1.61, "rev-vdW-DF2": 1.56, "optB88-vdW": 1.82, "HSE06-D3(BJ)": 1.65, "ωB97M-V": 1.65, "spread": "0.26 eV (16%)"}, "vibrations": "calculated", "log10_rate_per_molecule_per_second": {"r²SCAN+rVV10": [0.8, 4.3, 6.6], "rev-vdW-DF2": [1.3, 7.0], "optB88-vdW": [-1.7, 2.3, 5.0], "HSE06-D3(BJ)": [0.3, 3.9, 6.3], "ωB97M-V": [0.2, 3.8, 6.3]}}, "loss_by_H₂": {"equation": "C₃H₉OSi* + H₂ → C₃H₁₀OSi + H*", "reaction_energy_with_the_by_product_in_the_gas_eV": {"r²SCAN+rVV10": 2.01, "rev-vdW-DF2": 1.84, "optB88-vdW": 2.13, "HSE06-D3(BJ)": 1.99, "ωB97M-V": 2.03, "spread": "0.29 eV (14%)"}, "vibrations": "calculated", "log10_rate_per_molecule_per_second": {"r²SCAN+rVV10": [-19.6, -15.1, -12.1], "rev-vdW-DF2": [-19.2, -14.9, -11.9], "optB88-vdW": [-20.4, -15.8, -12.7], "HSE06-D3(BJ)": [-19.1, -14.8, -11.8], "ωB97M-V": [-21.3, -16.5, -13.3], "spread": [2.2, 1.7, 1.5]}}}}, "precursor_on_a_full_layer": {"TiN(100)": "It wasn't calculated, since this layer isn't shown to stay at any of these temperatures, by any of the methods.", "Al₂O₃": {"note": "These take the layer as given, though r²SCAN+rVV10 doesn't show it to stay at 150 or 250 or 350 °C.", "cell": "1.11 nm², with 147 atoms in the slab and its layer, 1×1 k-points and a cutoff of 540 eV", "whole_molecule": {"held_by": "no bond or hydrogen bond, going by distances", "shortest_distances_Å": {"its C to an inhibitor's H": 2.71}, "height_of_its_Mo_above_the_undisturbed_layer's_highest_heavy_atom_Å": 1.9, "bader_charge_of_the_bound_molecule_e": 0.01, "binding_energy_eV": {"r²SCAN+rVV10": -0.63, "rev-vdW-DF2": -0.54, "optB88-vdW": -0.82, "HSE06-D3(BJ)": -0.68, "spread": "0.28 eV (44%)"}, "vibrations": "estimated", "desorption": {"log10_prefactor_per_second_at_250_C": 16.4, "log10_rate_constant_per_second": {"r²SCAN+rVV10": [11.5, 12.3], "rev-vdW-DF2": [11.3, 12.3, 12.9], "optB88-vdW": [7.9, 9.6, 10.7], "HSE06-D3(BJ)": [9.7, 11.0, 11.9]}}}, "reactions": "No attack on the inhibitor was searched, since none of the usual sorts suits it and this precursor. The products of loss of its C₆H₆ to the gas didn't keep their bonds as DFT relaxed them."}}, "precursor_on_a_layer_with_one_molecule_missing": {"TiN(100)": "It wasn't calculated, since this layer isn't shown to stay at any of these temperatures, by any of the methods.", "Al₂O₃": {"note": "These take the layer as given, though r²SCAN+rVV10 doesn't show it to stay at 150 or 250 or 350 °C.", "cell": "1.11 nm², with 135 atoms in the slab and its layer, 1×1 k-points and a cutoff of 540 eV", "not_searched": ["No attack on the inhibitor was searched, since none of the usual sorts suits it and this precursor."], "whole_molecule": {"held_by": "no bond or hydrogen bond, going by distances", "shortest_distances_Å": {"its C to the face's Al": 2.94}, "height_of_its_Mo_above_the_undisturbed_layer's_highest_heavy_atom_Å": -0.2, "bader_charge_of_the_bound_molecule_e": 0.04, "binding_energy_eV": {"r²SCAN+rVV10": -1.0, "rev-vdW-DF2": -0.83, "optB88-vdW": -1.18, "HSE06-D3(BJ)": -1.09, "spread": "0.35 eV (35%)"}, "vibrations": "estimated", "desorption": {"log10_prefactor_per_second_at_250_C": 16.4, "log10_rate_constant_per_second": {"r²SCAN+rVV10": [7.9, 9.2], "rev-vdW-DF2": [7.8, 9.5, 10.6], "optB88-vdW": [3.7, 6.1, 7.8], "HSE06-D3(BJ)": [4.8, 7.0, 8.5]}}}}}, "comparison": {"about": "These are calculated steps on ideal slabs, and no forecast of whether or where a film grows, even where the methods agree. A rule that we built on such steps called 22 of 50 published cases of selective deposition rightly (44%), where always saying “no selectivity” gets 25. What follows comes from the same states as the rates above. The precursor's uptake is how often an empty site gains it for at least a second. Where the bound molecule stays that long, every collision is assumed to count, less any that a calculated saddle before that state turns back. Otherwise it's the collisions times the chance of its likeliest reaction that leaves its central atom there. It has a range where a product can fall back or carry that atom off, or where the whole molecule, if it ignored its neighbours, would fill most sites but leaves within a second, as the further step that uses that state up takes a second or no time. Where r²SCAN+rVV10 has a by-product leave within that second, its calculated exit is the further step, and gives no range. By our own criterion the inhibitor stays where a lone molecule takes the layer's form within 100 s at 100 Pa, and then can't return to the gas within a second. A form that loses an H to a metal, or an acidic one to a bare metallic nitride's N or a metal's adsorbed O (whose hop to the metal is assumed), stays instead unless it's over 0.2 eV uphill in free energy, with that H adsorbed or gone as H₂ at 0.1 Pa, and always where we lack the H's energy. The layer is then taken to be complete, unless heat removes one of its molecules, or takes one over the top of a scission on a metal (other than a β hydrogen's), within a second, which may only thin it, and the precursor then has no rate. Nor has it where a form that wouldn't last crosses such a top, or loses one of two fragments other than H, sooner than it returns to the gas. Otherwise, where no form stays the surface is taken to be clean, though a few molecules may still break there, and where only another form does, whose layer wasn't calculated, the precursor has no rate. A layer is full by our own cut-off on what a further molecule gains, and a missing molecule's site is as it was before the inhibitor came. Further bonds, cross-links and reactions of a molecule's leftover ligands are left out, and only a few sorts of loss were searched. A form that has given off a by-product is assumed not to return, though on a hydroxylated oxide it might, by taking a neighbouring OH's proton.", "the_inhibitor's_fate": {"TiN(100)": {"r²SCAN+rVV10": ["reacts too slowly to stay", "reacts too slowly to stay", "reacts too slowly to stay"], "rev-vdW-DF2": ["reacts too slowly to stay", "reacts too slowly to stay", "reacts too slowly to stay"], "optB88-vdW": ["reacts too slowly to stay", "reacts too slowly to stay", "reacts too slowly to stay"]}, "Al₂O₃": {"r²SCAN+rVV10": ["thins or decomposes", "thins or decomposes", "thins or decomposes"], "rev-vdW-DF2": ["thins or decomposes", "thins or decomposes", "thins or decomposes"], "optB88-vdW": ["stays", "thins or decomposes", "thins or decomposes"], "HSE06-D3(BJ)": ["thins or decomposes", "thins or decomposes", "thins or decomposes"], "ωB97M-V": ["thins or decomposes", "thins or decomposes", "thins or decomposes"]}}, "log10_of_the_precursor's_uptake_on_TiN(100)_over_that_on_Al₂O₃": {"without the inhibitor": {"rev-vdW-DF2": [7.4, 4.8], "optB88-vdW": [4.1, 3.1, 2.5]}}, "at_250_C": {"the inhibitor": "By r²SCAN+rVV10, on TiN(100) the inhibitor reacts too slowly to stay, and on Al₂O₃ it thins or decomposes. On TiN(100) the inhibitor would react in about 10^4.5 s, so a longer dose or a slightly lower barrier would leave some of it. On Al₂O₃ heat removes a better-held molecule of the layer in about 10^-4 s (C₃H₉OSi* + H* → C₃H₁₀OSi, +1.6 eV). What that leaves can differ from the calculated gap.", "without the inhibitor": "By r²SCAN+rVV10, on TiN(100) the precursor is taken up by reacting (Mo(C₆H₆)₂ → C₁₂H₁₁Mo* + H*, by C–H scission, on the face's metal atoms), at about 10^-2 s⁻¹. On Al₂O₃ the precursor is taken up by reacting (Mo(C₆H₆)₂ → Mo(C₆H₆)* + C₆H₆), at about 10^-8 s⁻¹. On Al₂O₃ part of that reaction's way has no calculated top, so the rate may be too high. On Al₂O₃ that reaction may have an easier way than the one that is given, so the rate may be too low. Its calculated uptake is at least tenfold faster on TiN(100) by all 3 methods."}}, "run_times": {"about": "Measured hours of all the calculations that this pair draws on, most of which other records share. A card is a GPU.", "programs": ["dft", "dft", "PET-MAD-S 1.6.0", "simple-dftd3 1.7"], "r²SCAN+rVV10": {"core_hours": 916.77, "card_hours": 0.37}, "rev-vdW-DF2": {"core_hours": 64.76}, "optB88-vdW": {"core_hours": 73.82}, "HSE06-D3(BJ)": {"core_hours": 18.52, "card_hours": 0.13}, "ωB97M-V": {"core_hours": 13.58, "card_hours": 0.18}, "searches, and other runs": {"core_hours": 597.73, "card_hours": 0.28}}}